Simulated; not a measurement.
{"formula": "Sc2Cr4Fe3C3", "space_group": "C2/c", "property": "Bader charges", "method": {"name": "r²SCAN, with Bader's analysis of the density", "program": "our DFT code", "known_error": "In our tests on over 100 crystals, our DFT code's and VASP's mean charges of an element differed by 0.01 e in the median, and by about 0.3 e at most, in perchlorates, where our DFT code's match a calculation with all the electrons."}, "notes": ["A Bader charge is not an oxidation state: in a salt it's usually smaller, and in an alloy it also counts how the atoms share the space.", "Our own script averages the atoms' charges, and gives any maximum of the density on a bond between two like atoms of a non-metal or metalloid to those atoms.", "Electrons between the atoms, as in an electride, count as an atom's unless the density has a maximum there.", "The remaining notes are on the crystal's structure and ground state.", "r²SCAN puts the magnetic metals Cr, Fe and Co too low in energy beside many of their compounds, so one that has been made can seem unstable, most of all where that element is among its competing phases.", "r²SCAN can give a metal moments that are too large, or that the real one lacks, and can choose the wrong order."], "caution": "The crystal's structure or ground state is in some doubt; see the notes after the results.", "values": {"mean_charges_e": {"Sc": 1.62, "Cr": 0.82, "Fe": -0.57, "C": -1.59}, "mean_basin_volumes_Å3": {"Sc": 10.0, "Cr": 10.2, "Fe": 16.0, "C": 10.7}}, "structure": {"cell": {"a": 8.767, "b": 5.075, "c": 13.01, "beta": 103.57}, "sites": [["Sc", "8f", 0.0393, 0.0814, 0.8788], ["Cr", "8f", 0.1092, 0.4037, 0.0777], ["Cr", "8f", 0.2296, 0.4219, 0.4222], ["Fe", "4e", 0, 0.4165, 0.25], ["Fe", "8f", 0.2489, 0.1618, 0.2504], ["C", "4c", 0.25, 0.25, 0], ["C", "8f", 0.0871, 0.2605, 0.5002]], "relaxed_in": "r²SCAN", "starting_structure": "a calculated one from the Open Quantum Materials Database"}, "ground_state": {"method": "r²SCAN", "program": "our DFT code", "energy_above_hull_meV_per_atom": 109, "magnetic_order": "antiferromagnetic", "kind_of_order_is_decided_in_this_method": false}, "notes_on_the_results": {"notes": ["The remaining notes are on the crystal's structure and ground state.", "The magnetic order is undecided, since the lowest states are too close to rank with confidence.", "In its magnetic order, a distortion shifts atoms by up to 0.02 Å, which is averaged out in the structure that is given."]}, "run_times": {"this_property": ["Our DFT code, r²SCAN single point with Bader charges (24 atoms, 300 k-points, spin-polarised): 8.6 min on 16 vCPUs (AMD EPYC)."]}}